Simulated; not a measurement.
{"formula": "Na3PuCl8", "space_group": "P2", "property": "magnetic ground state among collinear orders", "method": {"name": "r²SCAN+rVV10", "program": "dft", "known_error": "On compounds of Ce, Yb and the actinides in our tests, it told rightly whether a magnet has a net moment or is an antiferromagnet in 29 of 41, and gave moments to 30 of 43 that have no magnetic order."}, "notes": ["The moments are spins alone, and a site's is that within a sphere whose radius is about 0.4 of its atom's shortest bond.", "A label such as Cl4 counts that element's sites, in the structure's order.", "A partly filled 5f shell has several states in r²SCAN, and a calculation can end in one that is up to 0.1 eV per atom above the lowest, with another gap and another ranking of the magnetic orders. An order of the 5f electrons can distort a crystal far more here than it really does: in our tests it strained a cubic one by 3.5%.", "The moments on plutonium are the spins alone, without the orbital moment, which opposes the spin and is usually as large or larger. The real moments on plutonium, and their order, may be quite different, or they may vanish.", "r²SCAN puts the filled 5f levels of plutonium too high and the empty ones too low, so the real gap may be much wider than r²SCAN's, as it was by 1.5 to 2 eV in our tests of three dioxides."], "caution": "Some of these results are doubtful; see the notes after them.", "values": {"magnetic_order": "antiferromagnetic", "kind_of_order_is_decided_in_this_method": true, "net_moment_μB_per_formula_unit": 0.0, "site_moments_μB": {"Pu": [3.86, -3.86], "Cl4": [0.41, -0.41]}, "list_of_orders_from_another_structure_or_filling": [{"order": "spins opposed in half of the Pu–Pu pairs at 6.65 Å and none at 8.31 Å", "energy_meV_per_magnetic_atom": -24}, {"order": "the ground state's order (spins opposed in half of the Pu–Pu pairs at 6.65 Å and all at 8.31 Å)", "energy_meV_per_magnetic_atom": -23}, {"order": "spins opposed in none of the Pu–Pu pairs at 6.65 Å and all at 8.31 Å", "energy_meV_per_magnetic_atom": -0.4}, {"order": "parallel spins", "energy_meV_per_magnetic_atom": 0}, {"order": "spins opposed in all of the Pu–Pu pairs at 6.65 Å and all at 8.31 Å", "energy_meV_per_magnetic_atom": 2.4}]}, "structure": {"cell": {"a": 6.683, "b": 8.27, "c": 6.815, "beta": 116.67}, "sites": [["Na", "1a", 0, 0, 0], ["Na", "1b", 0, 0.2474, 0.5], ["Na", "1c", 0.5, 0.7452, 0], ["Pu", "1a", 0, 0.4971, 0], ["Cl", "2e", 0.2269, 0.4996, 0.7735], ["Cl", "2e", 0.2372, 0.2644, 0.2582], ["Cl", "2e", 0.2523, 0.7322, 0.2392], ["Cl", "2e", 0.3046, 0.0295, 0.8195]], "relaxed_in": "r²SCAN+rVV10", "starting_structure": "a calculated one from the Alexandria database"}, "ground_state": {"method": "r²SCAN+rVV10", "program": "dft", "energy_above_hull_meV_per_atom": 97}, "notes_on_the_results": {"notes": ["By their coarse meshes of k-points, the list's energies can be several meV off.", "The runs in the list of orders had another structure, spin state or filling of the orbitals than the ground state, so their energies don't measure the coupling of its spins.", "The crystal's relaxation began in space group C222 with 12 atoms in the primitive cell, and didn't keep that symmetry.", "Spins are parallel out to 6.68 Å, and opposed in all of the Pu–Pu pairs at 6.82 Å and in all at 7.09 Å. The spins form alternating (011) layers, 4.9 Å apart. With its spins parallel, the net moment is 5.00 μB per formula unit, which counts the spin outside the spheres too.", "This is the lowest state found from six collinear starts. The list's distances and energies, per Pu, are from rougher runs with fewer k-points, on the structure to which parallel spins first relaxed. With the two compared states relaxed and with the full k-points, this state lies 10.0 meV per Pu below parallel spins. The order that is lowest in the list has no final run to set against this one, so the pattern of the opposed spins is in doubt. The list leaves out further states, from +72 up.", "Parallel spins gain 157 meV per Pu by a distortion that changes the crystal's symmetry, to which an opposed order led, and the comparison allows for that. Much of that gain may come from another filling of the f orbitals, and not from the atoms' moves.", "Its bands and formation energy have no values with spin–orbit coupling, since the run with it ended with other moments than the run without, which may or may not be the coupling's doing.", "The sizes of their spin moments in μB with the coupling, and in brackets without it, are: Pu 3.67 (3.86), Cl 0.02 to 0.41 (0.02 to 0.41)."]}}